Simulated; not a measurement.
{"formula": "InGa4Sb5", "space_group": "R3m", "property": "Pockels effect", "method": {"name": "r²SCAN perturbation theory for χ⁽²⁾, the Raman tensors and the Born charges, and r²SCAN+rVV10 finite displacements for the vibrations at Γ, in a clamped cell at 0 K and at low optical frequency", "program": "The DFT code, with our own scripts for combining those by Veithen, Gonze and Ghosez's formula", "known_error": "The error of these figures isn't known, since our tests against measurement counted no such run."}, "notes": ["The remaining notes are on the crystal's structure and ground state.", "With spin–orbit coupling a gap in r²SCAN+rVV10 is usually too narrow, so it needn't be nearer the real one than the gap without."], "caution": "Some of these results are doubtful; see the notes after them.", "structure": {"cell": {"a": 4.373, "c": 53.734}, "sites": [["In", "3a", 0, 0, 0], ["Ga", "3a", 0, 0, 0.1988], ["Ga", "3a", 0, 0, 0.4017], ["Ga", "3a", 0, 0, 0.5973], ["Ga", "3a", 0, 0, 0.8002], ["Sb", "3a", 0, 0, 0.0523], ["Sb", "3a", 0, 0, 0.248], ["Sb", "3a", 0, 0, 0.4509], ["Sb", "3a", 0, 0, 0.6463], ["Sb", "3a", 0, 0, 0.8495]], "relaxed_in": "r²SCAN+rVV10", "starting_structure": "a calculated one from the Materials Project"}, "values": {"largest_r_pm_per_V": null, "largest_n3r_pm_per_V": null, "largest_n3r_over_the_permittivity_along_the_field_pm_per_V": null}, "ground_state": {"method": "r²SCAN+rVV10", "program": "dft", "energy_above_hull_meV_per_atom": 15, "magnetic_order": "none"}, "notes_on_the_results": {"notes": ["This run failed a check, so its figures are only in these notes, as calculated, and aren't given as values. In r²SCAN+rVV10 the gap is only 0.13 eV, under our limit of 0.3 eV, below which a response of third order may be far off. In r²SCAN+rVV10 the least direct gap is only 0.13 eV, under our limit of 0.7 eV, below which a response of third order depends strongly on the gap, and may not be converged. In r²SCAN+rVV10 the least direct gap is only 0.13 eV, under our limit of 0.3 eV, below which the response to a field may not be converged.", "The electrons' response keeps r²SCAN's own gap, which is about 0.1 eV on its k-mesh, though a mesh can miss the band edges. The cell is clamped, as above its acoustic resonances, so the part that a piezoelectric strain adds is left out.", "r in pm/V, with its electrons' and its ions' parts in brackets, and x along a and z along c: r₃₃ = −8.30 (−10.1, +1.84), r₅₁ = +4.98 (+6.28, −1.30), r₁₃ = +3.83 (+5.95, −2.12), r₂₂ = +3.38 (+6.23, −2.85), and symmetry gives the rest.", "The largest coefficient for any polarisation of the light and direction of the field is 8.30 pm/V, for light polarised along c and a field along c. The clamped permittivity along that field is 17.1.", "Of that coefficient, taken as positive, the electrons give +10.1 pm/V and the ions −1.84. The ions' largest parts come from the vibrations at 224 cm⁻¹ (−1.01 pm/V, with its kinetic energy 65% on Ga and 35% on Sb) and 217 cm⁻¹ (−0.79 pm/V, with 65% on Ga and 32% on Sb).", "The electrons' refractive index n at low frequency is 4.088 for light polarised across c and 3.981 along it. A field E changes the refractive index n by −n³rE/2.", "The product n³r reaches 524 pm/V, for about the same light and field as r.", "The ratio of n³r to the clamped permittivity along the field reaches 30.6 pm/V, for about the same light and field as r.", "Spin–orbit coupling, which this response leaves out, closes the crystal's calculated gap, and if it closes the real one these values don't hold.", "The remaining notes are on the crystal's structure and ground state.", "In r²SCAN+rVV10, a gap as narrow as this crystal's is often half the real one, or less."]}, "run_times": {"this_property": ["r²SCAN DFPT Raman tensors and χ⁽²⁾ with their ground state (10 atoms, 49 k-points, 784-point k-mesh for the density and further k-points of its own for the field's response): 29 min on 16 vCPUs (AMD EPYC).", "r²SCAN+rVV10 finite-difference Γ-point phonons with their ground state (10 atoms, 169 k-points): 87 s on 16 vCPUs (AMD EPYC).", "r²SCAN DFPT permittivity and Born charges with their ground state (10 atoms, 169 k-points, 361-point k-mesh for the density and further k-points of its own for the field's response): 4.3 min on 16 vCPUs (AMD EPYC).", "Together these used 9.2 vCPU-hours."]}}